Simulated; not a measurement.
{"formula": "Sr3YZn4", "space_group": "P4/mmm", "property": "plasma frequency and Fermi velocity", "method": {"name": "r²SCAN", "program": "The DFT code and BoltzTraP2 26.3.1", "known_error": "In our tests on 28 metals, its plasma frequencies missed the measured ones by 13% in the median and were mostly too high, most of all in the magnets Fe and FeSn, at 1.7 and 2.6 times the measured."}, "notes": ["BoltzTraP2 interpolated the bands from 598 irreducible k-points. The sums over the Fermi surface are at 300 K, without spin–orbit coupling. The plasma frequency is Drude's, unscreened. All electrons are taken to have one mean free path λ, which isn't calculated. Correlations that make electrons heavier are left out."], "values": {"plasma_frequency_eV": 3.76, "rms_fermi_velocity_1e5_m_per_s": 4.74, "resistivity_times_mean_free_path_1e-16_ohm_m2": 18.1, "lowest_plasma_frequency_eV": 1.78, "highest_plasma_frequency_eV": 4.43, "resistivity_times_mean_free_path_along_best_axis_1e-16_ohm_m2": 13.3, "resistivity_times_mean_free_path_along_worst_axis_1e-16_ohm_m2": 61.4}, "structure": {"cell": {"a": 3.793, "c": 15.192}, "sites": [["Sr", "1a", 0, 0, 0], ["Sr", "2g", 0, 0, 0.26], ["Y", "1b", 0, 0, 0.5], ["Zn", "2h", 0.5, 0.5, 0.1284], ["Zn", "2h", 0.5, 0.5, 0.4016]], "relaxed_in": "r²SCAN", "starting_structure": "a calculated one from the Alexandria database"}, "ground_state": {"method": "r²SCAN", "program": "dft", "energy_above_hull_meV_per_atom": 69, "magnetic_order": "none"}, "notes_on_the_results": {"notes": ["The plasma frequency is 4.43 eV in the ab plane and 1.78 along c, with a root mean square of 3.76. On their own k-mesh, these sums have 0.66 states per eV and atom at the Fermi level.", "The resistivity times λ is 13.3 × 10⁻¹⁶ Ω m² in the ab plane and 61.4 along c, with a harmonic mean of 18.1."]}, "run_times": {"this_property": ["r²SCAN single point with band energies, 2 runs (8 atoms, 256 k-points): 15 s (bands at 45 k-points) and 17 s (bands at 98 k-points) on 4 vCPUs (AMD EPYC).", "r²SCAN single point with band energies, 5 runs (8 atoms, 256 k-points): from 11 s (bands at 255 k-points) to 16 s (bands at 598 k-points) on 16 vCPUs (AMD EPYC), summing to 72 s.", "BoltzTraP2, band interpolation and Boltzmann transport, 4 runs (8 atoms, 8 bands): from 5 s (45 irreducible k-points) to 7 s (598 irreducible k-points) on 4 vCPUs (AMD EPYC), summing to 24 s.", "Together these used 23 vCPU-minutes."]}}